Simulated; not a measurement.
{"formula": "Na2CrIr2S6", "space_group": "C2/m", "property": "electric field gradients and quadrupole couplings", "method": {"name": "r²SCAN", "program": "dft", "known_error": "These runs use the DFT code's usual PAW data, as the ground state did."}, "notes": ["The gradients are for atoms at rest. Vzz is the tensor's principal value of largest size. A coupling is the size of eQVzz/h, for the isotope's tabulated quadrupole moment Q (Stone, IAEA, INDC(NDS)-0833, 2021). A site's number counts its element's sites in the structure's order.", "Spin–orbit coupling is left out, which can move the gradients at and beside Ir. In our tests it moved some heavy elements' by next to nothing, and Bi's in Bi₂Se₃ by over half.", "The gradients are those of the magnetic state, whose order, uneven filling of the orbitals or slight distortion can give a site a gradient or an asymmetry that the structure's symmetry forbids. Where it makes a site's atoms differ, the largest is given. An NQR line leaves out the hyperfine field of that order, which would split it.", "The remaining notes are on the crystal's structure and ground state.", "Without a U, r²SCAN can turn an insulating sulfide or selenide with moments into a metal, as r²SCAN did GaV₄S₈ in our tests, though most such metals had no gap in HSE06 either.", "r²SCAN can give a metal moments that are too large, or that the real one lacks, and can choose the wrong order."], "caution": "Some of these results are doubtful; see the notes after them.", "values": {"sites": {"Na": {"Vzz_1e21_V_per_m2": -0.26, "asymmetry": 0.53, "isotope": "23Na", "quadrupole_coupling_size_MHz": 0.645, "highest_NQR_line_MHz": 0.337}, "Cr": {"Vzz_1e21_V_per_m2": 1.55, "asymmetry": 0.64, "isotope": "53Cr", "quadrupole_coupling_size_MHz": 5.62, "highest_NQR_line_MHz": 2.99}, "Ir": {"Vzz_1e21_V_per_m2": 8.88, "asymmetry": 0.74, "Vzz_axis": "at 72° to its shortest bond (to S)", "isotope": "191Ir", "quadrupole_coupling_size_MHz": 175, "highest_NQR_line_MHz": 95.2}, "S1": {"Vzz_1e21_V_per_m2": -5.03, "asymmetry": 0.46, "isotope": "33S", "quadrupole_coupling_size_MHz": 8.45, "highest_NQR_line_MHz": 4.37}, "S2": {"Vzz_1e21_V_per_m2": -6.41, "asymmetry": 0.62, "isotope": "33S", "quadrupole_coupling_size_MHz": 10.8, "highest_NQR_line_MHz": 5.71}}}, "structure": {"cell": {"a": 6.09, "b": 10.73, "c": 6.823, "beta": 107.56}, "sites": [["Na", "4g", 0, 0.1652, 0], ["Cr", "2c", 0, 0, 0.5], ["Ir", "4h", 0, 0.3351, 0.5], ["S", "4i", 0.2763, 0, 0.3056], ["S", "8j", 0.2314, 0.1706, 0.6916]], "relaxed_in": "r²SCAN", "starting_structure": "a calculated one from the Alexandria database"}, "ground_state": {"method": "r²SCAN", "program": "dft", "energy_above_hull_meV_per_atom": 71, "magnetic_order": "ferromagnetic"}, "notes_on_the_results": {"notes": ["By Löwdin's projections in the DFT code, Ir's d orbitals hold 7.76 electrons, and dxy + dx²−y² − (dxz + dyz)/2 − dz² is +0.03, with z along the axis of Vzz. These counts move charge from anions to cations, so they compare only between sites with like neighbours, and to about 0.03 electron. A positive imbalance makes Vzz more positive, but uneven p orbitals, which aren't counted, often outweigh it.", "The gradient at Ir is less sure than the known error says.", "At Na, Cr, S1 and S2, a coarser mesh of k-points may change the gradient by up to a quarter, or by 0.04 × 10²¹ V/m² where it is small.", "The remaining notes are on the crystal's structure and ground state.", "The ground state's Fermi level lies about 0.4 eV below a gap of about 1.3 eV, with 1 hole between them for every 11 atoms."]}, "run_times": {"this_property": ["r²SCAN single point with electric field gradients (11 atoms, 864 k-points, spin-polarised): 84 s on 16 vCPUs (Intel Xeon).", "r²SCAN single point with electric field gradients on a coarser k-mesh as a check (11 atoms, 448 k-points, spin-polarised): 2.8 min on 4 vCPUs (Intel Xeon).", "r²SCAN single point (11 atoms, 8×8×8 k-mesh, spin-polarised): 35 s on 16 vCPUs (Intel Xeon).", "Together these used 43 vCPU-minutes."]}}